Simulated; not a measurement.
{"formula": "Ca2ScNi3As4", "space_group": "P-4m2", "property": "orbital make-up of the electronic states", "method": {"name": "r²SCAN, with Löwdin's projections of the states", "program": "our DFT code", "known_error": "In our tests on 61 crystals, our DFT code and VASP agreed within 0.05 eV on a centre and 1 point on a share nine times in ten, but another choice of orbitals often changes a share by 10 to 60% of itself, and typically moves a centre by 0.1 eV, or by 0.3 for an early metal's d and 0.7 for a metal's p."}, "notes": ["Our DFT code projects the states on free atoms' orbitals, made orthogonal by Löwdin's method, and our own script averages over energy, so counts and shares are approximate.", "A shell's centre is the mean energy of the middle 80% of its filled states, over all its element's atoms, and its marks are the means around their 10% and 90% points. Its count includes its share of the bonds, so a formally empty shell has one too.", "Energies are from the Fermi level, and states are counted down to −12 eV, or −17 for Sc 3d, As 4s and As 4p. A shell may have gaps between its marks, so its centre is a mean and needn't be a level. Weight in a distant band can pull a mark far out, and the centre too.", "Densities of states are of both spins, and are converged to about 5%, except beside narrow peaks and in dips. Those at the Fermi level are averaged over about 0.1 eV, so beside a steep edge they take in its tail.", "The rest of the states lies in shells that aren't named, such as most elements' outer s, or in no orbital, as between the atoms. Most metals' empty p shells aren't projected on, so their neighbours' counts and shares take in part of that weight.", "The empty d shell of Ca is projected on for the shares, and not for the counts.", "The d shells of Ca and Sc are wide enough to take in part of the neighbours' states, so their weight in the filled states and at the Fermi level can be too high."], "values": {"filled_shells": {"Sc 3d": {"electrons_per_atom": 2.0, "centre_eV": -2.26, "lower_mark_eV": -6.8, "upper_mark_eV": -0.4}, "Ni 3d": {"electrons_per_atom": 8.9, "centre_eV": -1.9, "lower_mark_eV": -3.7, "upper_mark_eV": -0.8}, "As 4s": {"electrons_per_atom": 1.7, "centre_eV": -11.5, "lower_mark_eV": -13.2, "upper_mark_eV": -7.2}, "As 4p": {"electrons_per_atom": 4.1, "centre_eV": -3.7, "lower_mark_eV": -6.1, "upper_mark_eV": -1.2}}, "states_at_the_fermi_level_per_eV_per_atom": 0.42, "mean_states_per_eV_per_atom_in_ranges_from_the_fermi_level": {"−1.5 to 0 eV": 0.9, "−0.3 to 0 eV": 0.48, "0 to 0.3 eV": 0.3, "0 to 1.5 eV": 0.34}, "shares_at_the_fermi_level_percent": {"Ni 3d": 50, "As 4p": 25, "Sc 3d": 11, "Ca 3d": 6, "As 4s": 3, "the rest": 5}, "states_at_the_fermi_level_per_eV_per_atom_of_its_element": {"Ca 3d": 0.12, "Sc 3d": 0.49, "Ni 3d": 0.7, "As 4s": 0.029, "As 4p": 0.27}}, "structure": {"cell": {"a": 4.17, "c": 10.203}, "sites": [["Ca", "2g", 0, 0.5, 0.2717], ["Sc", "1a", 0, 0, 0], ["Ni", "1b", 0.5, 0.5, 0], ["Ni", "2g", 0, 0.5, 0.6099], ["As", "1c", 0.5, 0.5, 0.5], ["As", "1d", 0, 0, 0.5], ["As", "2g", 0, 0.5, 0.8464]], "relaxed_in": "r²SCAN", "starting_structure": "a calculated one from the Alexandria database"}, "ground_state": {"method": "r²SCAN", "program": "our DFT code", "energy_above_hull_meV_per_atom": 98, "magnetic_order": "none"}, "notes_on_the_results": {"notes": ["Within 1.5 eV of the Fermi level the density of states, per eV and atom and averaged over about 0.1 eV, is highest (1.57) at the lower end of that range. Within 1.5 eV of the Fermi level it is lowest (0.19) at +0.60 eV."]}, "run_times": {"this_property": ["Our DFT code, r²SCAN single point with density of states, 2 runs (10 atoms, 324 k-points, 1,792-point k-mesh for the density of states): 28 to 34 s each on 16 vCPUs (AMD EPYC).", "Of these, the runs added for the analysis of the shells (methods run: r²SCAN) used 9.1 vCPU-minutes.", "Of these, the runs added for the analysis of the Fermi level (methods run: r²SCAN) used 7.5 vCPU-minutes.", "A calculation may also rest on runs that weren't added for it."]}}